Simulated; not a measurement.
{"formula": "Zr2Au2InAl", "space_group": "Pm", "property": "orbital make-up of the electronic states", "method": {"name": "r²SCAN, with Löwdin's projections of the states", "program": "our DFT code", "known_error": "In our tests on 61 crystals, our DFT code and VASP agreed within 0.05 eV on a centre and 1 point on a share nine times in ten, but another choice of orbitals often changes a share by 10 to 60% of itself, and typically moves a centre by 0.1 eV, or by 0.3 for an early metal's d and 0.7 for a metal's p."}, "notes": ["Our DFT code projects the states on free atoms' orbitals, made orthogonal by Löwdin's method, and our own script averages over energy, so counts and shares are approximate.", "A shell's centre is the mean energy of the middle 80% of its filled states, over all its element's atoms, and its marks are the means around their 10% and 90% points. Its count includes its share of the bonds, so a formally empty shell has one too.", "Energies are from the valence-band top, and states are counted down to −12 eV, or −17 for Zr 4d, In 5s, In 5p and Al 3p. A shell may have gaps between its marks, so its centre is a mean and needn't be a level. Weight in a distant band can pull a mark far out, and the centre too.", "The shares of the highest filled and the lowest empty state are means over any states that are degenerate with them. Those within 0.3 eV can differ, since a flatter band nearby can outweigh that state.", "The rest of the states lies in shells that aren't named, such as most elements' outer s, or in no orbital, as between the atoms. Most metals' empty p shells aren't projected on, so their neighbours' counts and shares take in part of that weight.", "These states are calculated without spin–orbit coupling, which would split Au 5d and In 5p.", "The remaining notes are on the crystal's structure and ground state.", "In an intermetallic compound, boride, carbide or silicide of a transition metal, the gap in r²SCAN can be too wide as well as too narrow.", "With spin–orbit coupling a gap in r²SCAN is usually too narrow, so it needn't be nearer the real one than the gap without."], "caution": "The crystal's structure or ground state is in some doubt; see the notes after the results.", "structure": {"cell": {"a": 11.048, "b": 4.511, "c": 11.053, "beta": 109.47}, "sites": [["Zr", "1a", 0, 0, 0], ["Zr", "1a", 0.2465, 0, 0.7413], ["Zr", "1a", 0.494, 0, 0.4934], ["Zr", "1a", 0.7419, 0, 0.2441], ["Zr", "1b", 0.1207, 0.5, 0.3719], ["Zr", "1b", 0.3707, 0.5, 0.121], ["Zr", "1b", 0.6247, 0.5, 0.8705], ["Zr", "1b", 0.8672, 0.5, 0.6168], ["Au", "1a", 0.2507, 0, 0.4938], ["Au", "1a", 0.493, 0, 0.2493], ["Au", "1a", 0.755, 0, 0.0027], ["Au", "1a", 0.9955, 0, 0.7447], ["Au", "1b", 0.1228, 0.5, 0.129], ["Au", "1b", 0.3725, 0.5, 0.8611], ["Au", "1b", 0.6134, 0.5, 0.6128], ["Au", "1b", 0.8615, 0.5, 0.3621], ["In", "1a", 0.4967, 0, 0.9944], ["In", "1a", 0.745, 0, 0.7453], ["In", "1a", 0.994, 0, 0.4925], ["In", "1b", 0.1223, 0.5, 0.8717], ["Al", "1a", 0.2461, 0, 0.2469], ["Al", "1b", 0.3713, 0.5, 0.6181], ["Al", "1b", 0.6177, 0.5, 0.3686], ["Al", "1b", 0.8724, 0.5, 0.1218]], "relaxed_in": "r²SCAN", "starting_structure": "a calculated one from the Open Quantum Materials Database"}, "values": {"filled_shells": {"Zr 4d": {"electrons_per_atom": 3.0, "centre_eV": -1.85, "lower_mark_eV": -5.8, "upper_mark_eV": -0.2}, "Au 5d": {"electrons_per_atom": 9.4, "centre_eV": -5.35, "lower_mark_eV": -6.0, "upper_mark_eV": -4.7}, "In 5s": {"electrons_per_atom": 1.2, "centre_eV": -5.54, "lower_mark_eV": -7.7, "upper_mark_eV": -2.5}, "In 5p": {"electrons_per_atom": 2.6, "centre_eV": -1.97, "lower_mark_eV": -5.7, "upper_mark_eV": -0.3}, "Al 3p": {"electrons_per_atom": 2.6, "centre_eV": -2.01, "lower_mark_eV": -5.7, "upper_mark_eV": -0.3}}, "shares_within_0.3_eV_of_the_valence_band_top_percent": {"Zr 4d": 59, "In 5p": 18, "Al 3p": 15, "Au 5d": 2, "the rest": 7}, "shares_within_0.3_eV_of_the_conduction_band_bottom_percent": {"Zr 4d": 57, "Al 3p": 14, "In 5p": 13, "Au 5d": 12, "the rest": 3}, "shares_of_the_highest_filled_state_percent": {"In 5p": 64, "Al 3p": 20, "Zr 4d": 7, "the rest": 8}, "shares_of_the_lowest_empty_state_percent": {"Zr 4d": 55, "Al 3p": 15, "In 5p": 14, "Au 5d": 14, "the rest": 2}}, "ground_state": {"method": "r²SCAN", "program": "our DFT code", "energy_above_hull_meV_per_atom": 16, "magnetic_order": "none"}, "notes_on_the_results": {"notes": ["The remaining notes are on the crystal's structure and ground state.", "The ground state's band edges weren't searched for again with spin–orbit coupling, so its gap with that may be too wide."]}, "run_times": {"this_property": ["Our DFT code, r²SCAN single point with density of states (24 atoms, 63 k-points, 432-point k-mesh for the density of states): 10 min on 16 vCPUs (Intel Xeon)."]}}